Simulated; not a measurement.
{"formula": "Os2As3P", "space_group": "Pm", "property": "orbital make-up of the electronic states", "method": {"name": "r²SCAN, with Löwdin's projections of the states", "program": "our DFT code", "known_error": "In our tests on 61 crystals, our DFT code and VASP agreed within 0.05 eV on a centre and 1 point on a share nine times in ten, but another choice of orbitals often changes a share by 10 to 60% of itself, and typically moves a centre by 0.1 eV, or by 0.3 for an early metal's d and 0.7 for a metal's p."}, "notes": ["Our DFT code projects the states on free atoms' orbitals, made orthogonal by Löwdin's method, and our own script averages over energy, so counts and shares are approximate.", "A shell's centre is the mean energy of the middle 80% of its filled states, over all its element's atoms, and its marks are the means around their 10% and 90% points. Its count includes its share of the bonds, so a formally empty shell has one too.", "Energies are from the valence-band top, and states are counted down to −12 eV, or −17 for As 4s, As 4p and P 3p. A shell may have gaps between its marks, so its centre is a mean and needn't be a level. Weight in a distant band can pull a mark far out, and the centre too.", "The shares of the highest filled and the lowest empty state are means over any states that are degenerate with them. Those within 0.3 eV can differ, since a flatter band nearby can outweigh that state.", "The rest of the states lies in shells that aren't named, such as most elements' outer s, or in no orbital, as between the atoms. Most metals' empty p shells aren't projected on, so their neighbours' counts and shares take in part of that weight.", "These states are calculated without spin–orbit coupling, which would split Os 5d.", "The remaining notes are on the crystal's structure and ground state.", "With spin–orbit coupling a gap in r²SCAN is usually too narrow, so it needn't be nearer the real one than the gap without."], "values": {"filled_shells": {"Os 5d": {"electrons_per_atom": 7.1, "centre_eV": -2.63, "lower_mark_eV": -6.0, "upper_mark_eV": -0.6}, "As 4s": {"electrons_per_atom": 1.6, "centre_eV": -11.11, "lower_mark_eV": -13.4, "upper_mark_eV": -5.6}, "As 4p": {"electrons_per_atom": 3.3, "centre_eV": -3.73, "lower_mark_eV": -7.8, "upper_mark_eV": -0.9}, "P 3p": {"electrons_per_atom": 3.3, "centre_eV": -3.91, "lower_mark_eV": -7.5, "upper_mark_eV": -1.1}}, "shares_within_0.3_eV_of_the_valence_band_top_percent": {"Os 5d": 64, "As 4p": 27, "P 3p": 5, "As 4s": 1, "the rest": 3}, "shares_within_0.3_eV_of_the_conduction_band_bottom_percent": {"Os 5d": 51, "As 4p": 33, "P 3p": 9, "As 4s": 3, "the rest": 4}, "shares_of_the_highest_filled_state_percent": {"Os 5d": 54, "As 4p": 38, "P 3p": 4, "As 4s": 1, "the rest": 4}, "shares_of_the_lowest_empty_state_percent": {"Os 5d": 54, "As 4p": 35, "P 3p": 9, "the rest": 1}}, "structure": {"cell": {"a": 5.345, "b": 3.015, "c": 6.137, "beta": 90.9}, "sites": [["Os", "1a", 0, 0, 0], ["Os", "1b", 0.4817, 0.5, 0.4852], ["As", "1a", 0.1575, 0, 0.629], ["As", "1a", 0.816, 0, 0.3609], ["As", "1b", 0.6492, 0.5, 0.8677], ["P", "1b", 0.3128, 0.5, 0.129]], "relaxed_in": "r²SCAN", "starting_structure": "a calculated one from the Open Quantum Materials Database"}, "ground_state": {"method": "r²SCAN", "program": "our DFT code", "energy_above_hull_meV_per_atom": 11, "magnetic_order": "none"}, "notes_on_the_results": {"notes": ["The remaining notes are on the crystal's structure and ground state.", "At its size, the gap in r²SCAN is typically 20 to 40% too narrow, by our tests, and can be under half the real one."]}, "run_times": {"this_property": ["Our DFT code, r²SCAN single point with density of states (6 atoms, 300 k-points, 1,782-point k-mesh for the density of states): 14 s on 16 vCPUs (AMD EPYC)."]}}